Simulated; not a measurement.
{"formula": "CsO3", "space_group": "P2_1/c", "property": "dielectric response", "method": {"name": "r²SCAN finite displacements for the vibrations and the Born charges, by forces and Berry phases, and HSE06 perturbation theory for the electronic permittivity, at 0 K, in its magnetic order", "program": "dft", "known_error": "In our tests of this method on magnetic insulators in which HSE06 gave a value, most of them with a U, the electronic permittivity was typically 5% from the measured one (12 crystals, whose mean errors reached 10%), and the static one typically 7% (15, many measured at room temperature, whose mean errors reached 21%)."}, "notes": ["Perturbation theory here doesn't take r²SCAN with spin, so the electronic permittivity is HSE06's, on the same structure.", "The indices and the reflectance, at normal incidence, hold well below the gap and above the vibrations, and the polarisability is by Clausius and Mossotti's relation. A single permittivity is a mean over directions, and the single index and the reflectance follow from the mean electronic permittivity. The principal indices are listed lowest first, and the birefringence is their spread.", "Tensors have x along a and y in the plane of a and b, and a Born tensor is that of the atom at its site's listed position, with a row for each direction of the field. An element's sites are numbered in the structure's order.", "The listed frequencies are harmonic, at Γ and transverse, with each degenerate set given once. Stability away from Γ wasn't calculated.", "The remaining notes are on the crystal's structure and ground state.", "r²SCAN can choose the wrong magnetic order, or give one to a crystal that really has none."], "caution": "The crystal's structure or ground state is in some doubt; see the notes after the results.", "values": {"static_permittivity": 6.12, "electronic_permittivity": 2.43, "ionic_permittivity": 3.69, "refractive_index": 1.56, "principal_refractive_indices": [1.466, 1.524, 1.683], "birefringence": 0.217, "reflectance_below_the_gap": 0.048, "electronic_polarisability_Å3_per_formula_unit": 6.31, "static_permittivity_tensor": [[5.87, 0, -0.13], [0, 5.98, 0], [-0.13, 0, 6.51]], "electronic_permittivity_tensor": [[2.16, 0, 0.1], [0, 2.32, 0], [0.1, 0, 2.82]], "born_charges_e": [{"site": "Cs", "mean": 1.32, "tensor": [[1.3, 0.02, 0.01], [0.03, 1.3, -0.22], [0.01, -0.05, 1.36]]}, {"site": "O1", "mean": -0.95, "tensor": [[-0.64, 0.05, 0.04], [-0.15, -0.94, -0.13], [-0.57, -0.7, -1.28]]}, {"site": "O2", "mean": 0.61, "tensor": [[-0.1, 0.13, 0.31], [0.08, 0.45, 0.82], [0.34, 0.9, 1.47]]}, {"site": "O3", "mean": -0.98, "tensor": [[-0.56, -0.04, -0.36], [0.18, -0.81, -0.62], [0.21, -0.14, -1.56]]}], "infrared_active_frequencies_cm-1": [42, 45, 58, 68, 73, 74, 90, 102, 109, 122, 129, 137, 139, 156, 175, 627, 627, 868, 889, 1081, 1081], "permittivity_that_each_adds": [0.12, 0.09, 0.18, 0.82, 0.28, 0.14, 0.36, 0.57, 0.05, 0.0, 0.07, 0.11, 0.37, 0.26, 0.1, 0.0, 0.0, 0.12, 0.03, 0.0, 0.0], "other_optical_frequencies_cm-1": [32, 32, 53, 53, 54, 63, 68, 72, 78, 93, 98, 109, 121, 123, 136, 146, 154, 155, 628, 628, 867, 880, 1080, 1083], "highest_polar_longitudinal_frequency_cm-1": 1081}, "structure": {"cell": {"a": 6.687, "b": 6.301, "c": 9.037, "beta": 120.76}, "sites": [["Cs", "4e", 0.2394, 0.2422, 0.087], ["O", "4e", 0.0884, 0.5711, 0.7892], ["O", "4e", 0.258, 0.7158, 0.8713], ["O", "4e", 0.3198, 0.7458, 0.0372]], "relaxed_in": "r²SCAN", "starting_structure": "a calculated one from the Materials Project"}, "ground_state": {"method": "r²SCAN", "program": "dft", "energy_above_hull_meV_per_atom": 52, "magnetic_order": "antiferromagnetic", "kind_of_order_is_decided_in_this_method": false}, "notes_on_the_results": {"notes": ["Of the 3.69 that the ions add to the mean permittivity, 0.82 comes from the vibration at 68 cm⁻¹ (kinetic energy 81% O and 19% Cs), 0.57 from that at 102 cm⁻¹ (81% O and 19% Cs) and 0.37 from that at 139 cm⁻¹ (88% O and 12% Cs). The lowest vibration that adds 0.1 or more is at 42 cm⁻¹ (86% Cs and 14% O), and adds 0.12. The polar vibrations' mean frequency, weighted by what each adds and taken over inverse squares, is 80 cm⁻¹.", "The lowest optical vibration's kinetic energy is 67% Cs and 33% O, and the highest one's 100% O.", "The structure's symmetry forbids piezoelectricity.", "For comparison, the crystal was relaxed again and calculated wholly in PBEsol. Its volume there is 0.5% smaller. Its gap on the k-mesh is then 0.93 eV. That gives a mean electronic permittivity of 2.69 and a static one of 6.44, with the lowest vibration at 34 cm⁻¹. That relaxation, and any run in PBEsol with phonons or Berry phases, count in this record's times, but not in its values.", "The remaining notes are on the crystal's structure and ground state.", "The magnetic order is undecided, since the lowest states are too close to rank with confidence.", "The gap depends on the order: in r²SCAN and on the same k-points, another state, with a net moment of 0.5 μB per formula unit, has a gap that is 0.08 eV narrower.", "Where a spin is spread over several atoms, as here, the gap in r²SCAN was typically about half of HSE06's in our tests."]}, "run_times": {"this_property": ["r²SCAN finite-difference Γ-point phonons with their ground state (16 atoms, 48 k-points, spin-polarised): 5.1 min on 16 vCPUs (AMD EPYC).", "r²SCAN single point with Berry-phase polarisation, 25 runs (16 atoms, 100 k-points, spin-polarised): 10 to 28 s each on 16 vCPUs (AMD EPYC), summing to 7.5 min.", "HSE06 single point (16 atoms, 18 k-points, spin-polarised): 25 s on 16 vCPUs (AMD EPYC).", "HSE06 DFPT permittivity and Born charges with their ground state (16 atoms, 18 k-points, further k-points of its own for the field's response, spin-polarised): 3.2 min on 32 vCPUs (AMD EPYC).", "PBEsol single point (16 atoms, 30 k-points, spin-polarised): 18 s on 4 vCPUs (Intel Xeon).", "PBEsol single point (16 atoms, 120 k-points, spin-polarised): 15 s on 16 vCPUs (AMD EPYC).", "PBEsol relaxation (16 atoms, 60 k-points, spin-polarised, 7 steps): 17 s on 16 vCPUs (AMD EPYC).", "PBEsol single point with band energies, 2 runs (16 atoms, 120 k-points, spin-polarised): 19 s (bands at 53 k-points) and 32 s (bands at 204 k-points) on 16 vCPUs (AMD EPYC).", "PBEsol DFPT Γ-point phonons, permittivity and Born charges with their ground state (16 atoms, 72 k-points, further k-points of its own for the field's response, spin-polarised): 1.7 min on 16 vCPUs (AMD EPYC).", "Together these used 6.0 vCPU-hours."]}}